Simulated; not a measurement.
{"series": "Capture at the (-1/-2) level of B_Si in silicon, alone and with a neighbouring defect", "what_changes": "the neighbour", "about": "These values are gathered from the members' own records, and the series may have further members that aren't given here. A pair of members is compared in the methods that have both. The methods disagree on it if two put it in opposite orders, each by more than any stated margin, and it's otherwise too close to tell if one is within that margin. Signs are counted likewise. A percentage is null where the mean size is within the margin. Agreement between methods doesn't show that they're right.", "quantities": [{"quantity": "the level above the valence band, in eV", "methods_and_checks": ["DFT, in supercells of 120 to 224 sites, with the screened hybrid HSE06, r²SCAN with 1/ε∞ of exact exchange (DD-r²SCAN), the middle-range hybrid HISS and plain r²SCAN. Each has its own band edges and its own curves, along the line between the two charges' minima. A small v is a vacancy. HSE06's levels passed their lab check, missing 55 measured ones, mostly in Si, Ge and GaN, by 0.13 eV on average (10% of the gap), while HISS's and r²SCAN's failed it. HSE06's differences within a host missed by 0.14 eV, nearly their own mean size, its only three in oxides were about 0.4 eV too shallow, and no gate oxide or silicon nitride was checked."], "members": [{"member": "Al_Si–B_Si", "note": "Its own record has further notes.", "HSE06": 0.45, "HISS": 0.65}, {"member": "B_Si–Zn_Si", "note": "Its own record has further notes.", "HSE06": 0.83, "DD-r²SCAN": 0.77, "HISS": 1.08, "r²SCAN": 0.57}, {"member": "B_Si–Ga_Si", "note": "Its own record has further notes.", "HSE06": 0.42, "DD-r²SCAN": 0.44, "HISS": 0.62}, {"member": "B_Si–In_Si", "note": "Its own record has further notes.", "HSE06": 0.62, "DD-r²SCAN": 0.64, "HISS": 0.82, "r²SCAN": 0.46}]}, {"quantity": "the mean of the two charges' relaxation energies, in eV", "methods_and_checks": ["DFT, in supercells of 120 to 224 sites, with the screened hybrid HSE06, r²SCAN with 1/ε∞ of exact exchange (DD-r²SCAN), the middle-range hybrid HISS and plain r²SCAN. Each has its own band edges and its own curves, along the line between the two charges' minima. A small v is a vacancy. These missed their lab check: 20 in HSE06, mostly in GaN, were too large by 0.17 eV on average (53% of their mean), as an offset and not a factor, though changes within a host were good to 28%."], "members": [{"member": "Al_Si–B_Si", "note": "Its own record has further notes. HSE06's and DD-r²SCAN's rest on an extended curve.", "HSE06": 0.14, "HISS": 0.22}, {"member": "B_Si–Zn_Si", "note": "Its own record has further notes.", "HSE06": 0.26, "DD-r²SCAN": 0.25, "HISS": 0.32}, {"member": "B_Si–Ga_Si", "note": "Its own record has further notes. HSE06's and DD-r²SCAN's rest on an extended curve.", "HSE06": 0.17, "DD-r²SCAN": 0.16, "HISS": 0.28}, {"member": "B_Si–In_Si", "note": "Its own record has further notes.", "r²SCAN": 0.1}]}, {"quantity": "the classical barrier to capturing an electron, in eV, where the level is in the gap and the curves give one under 2.5", "methods_and_checks": ["DFT, in supercells of 120 to 224 sites, with the screened hybrid HSE06, r²SCAN with 1/ε∞ of exact exchange (DD-r²SCAN), the middle-range hybrid HISS and plain r²SCAN. Each has its own band edges and its own curves, along the line between the two charges' minima. A small v is a vacancy. These missed their lab check: half of 16 in HSE06 were 0.12 to 2.3 eV where the measured activation energy is under 0.09, so a high one doesn't show that the real capture is slow."], "members": [{"member": "Al_Si–B_Si", "note": "Its own record has further notes."}, {"member": "B_Si–Zn_Si", "note": "Its own record has further notes.", "HSE06": 0.0, "DD-r²SCAN": 0.03, "HISS": 0.01, "r²SCAN": 0.0}, {"member": "B_Si–Ga_Si", "note": "Its own record has further notes. HSE06's and DD-r²SCAN's rest on an extended curve."}, {"member": "B_Si–In_Si", "note": "Its own record has further notes.", "r²SCAN": 0.05}]}, {"quantity": "the classical barrier to capturing a hole, in eV, where the level is in the gap and the curves give one under 2.5"}]}